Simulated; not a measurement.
{"formula": "Nb6IrSb", "space_group": "Pm-3", "property": "Mössbauer parameters", "of": {"nucleus": "193Ir"}, "method": {"name": "r²SCAN", "program": "dft", "known_error": "In our tests its isomer shifts missed 7 measured ones by 0.12 mm/s on average, of a range of 2.5, but none was in an alloy."}, "notes": ["The parameters are for atoms at rest. They are calculated with harder PAW data than usual. Velocities are for the γ ray of 73 keV.", "The isomer shift is against Ir metal, from the density at the nucleus by a straight line that is fitted to the measured shifts of 7 sites. So few sites make the known error itself unsure, and five of them are complex ions, which we calculated in salts of our own choice.", "The values leave out spin–orbit coupling."], "structure": {"cell": {"a": 5.216}, "sites": [["Nb", "6f", 0.2444, 0, 0.5], ["Ir", "1a", 0, 0, 0], ["Sb", "1b", 0.5, 0.5, 0.5]], "relaxed_in": "r²SCAN", "starting_structure": "a calculated one from the Open Quantum Materials Database"}, "values": {"sites": {"Ir": {"isomer_shift_mm_per_s": 1.46, "quadrupole_splitting_mm_per_s": 0}}}, "ground_state": {"method": "r²SCAN", "program": "dft", "energy_above_hull_meV_per_atom": 93, "magnetic_order": "none"}, "notes_on_the_results": {"notes": ["By Löwdin's projections, Ir's d orbitals hold 7.75 electrons. These counts move charge from anions to cations, so they compare only between sites with like neighbours, and to about 0.03 electron."]}, "run_times": {"this_property": ["r²SCAN single point with electric field gradients (8 atoms, 2,662 k-points, 800 eV cutoff): 22 s on 16 vCPUs (AMD EPYC).", "r²SCAN single point with electric field gradients (8 atoms, 1,372 k-points, 800 eV cutoff): 58 s on 4 vCPUs (Intel Xeon).", "r²SCAN single point (8 atoms, 686 k-points): 15 s on 4 vCPUs (Intel Xeon).", "Together these used 11 vCPU-minutes."]}}